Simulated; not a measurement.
{"title": "The resistivity that dilute La adds to Mo", "method": "Plane-wave PAW DFT in our DFT code, at 570 eV with a Fermi–Dirac smearing of 0.1 eV. In a small cell of 64 sites, r²SCAN relaxed each defect from one or more shaken starts with no symmetry, and the lowest end was searched for lower electronic and magnetic states in each functional but LAK, which is run without spin, and only where r²SCAN finds no moment. A moment that gains under 0.01 eV is dropped. That form, and up to two within 0.2 eV of it, were then relaxed with their symmetry held in a large cell of 216 sites at the crystal's own lattice, which chose between them. The resistivity is that of a lone defect in the infinite metal, to all orders in the large cell's self-consistent potential (on 4×4×4 k-points), and is averaged over its equivalent sites and orientations. One at.% is one defect for each 100 of the crystal's atoms. PBEsol, RPBE and LAK take the same structure, scaled to their own volume of the crystal. It's the cold, dilute limit, with no phonons, clusters or Kondo effect, and with no spin–orbit coupling unless that is named.", "our tests": "In our r²SCAN tests on about ten symmetric defects in six good metals, a denser mesh or a smearing of 0.04 eV changed the resistivity by at most 2%, and a cell of half the size by at most 4% (or 5% for one very weak scatterer). On 28 impurities' places, about twice as many fresh starts of the same kinds found nothing lower by more than about 0.01 eV, but other kinds of start often did. The functionals' spread is no bound on the error. Where H, B, C, N, O, F, P, S, Cl or Ar stands for a host atom, it was also searched from farther off that site. That found a lower form or pair at about one site in five, as their records say. Other guests had that search only in a few roomy hosts. About 600 of the searched sites also had a wider search in VASP, which led to a still lower form or pair at about 4% of them, so some of the rest probably have one too.", "lab check": "This method passed its lab check on elemental metals. The main method differed from the measured residual resistivities of 67 solutes and vacancies, in 12 elemental metals, by 30% on average, where our limit for passing is 35%. The 6 vacancies were off by a factor of 1.6 on average (5 too high), and the 12 solutes in cobalt by a factor of 1.6 on average (11 too low). The worst was a magnetic solute, too low by a factor of 4.9 in r²SCAN, but within a quarter in three other functionals. The main method differed from 6 less certain values, among them Ru's only two, by a factor of 2.3 on average. We found no measurement for Rh, Ir or a compound.", "host": {"formula": "Mo", "structure": "bcc", "space group": "Im-3m (229)", "a, b and c in r²SCAN, Å": [3.151, 3.151, 3.151]}, "defects": [{"defect": "La on the Mo site", "the added resistivity in the dilute limit, in µΩ·cm per at.%, as a mean over directions": {"r²SCAN": 5.6, "PBEsol": 5.15, "RPBE": 5.3, "LAK": 6.4}, "the methods' range, as % of their mean": 22, "that resistivity from the small cell, in r²SCAN": {"relaxed": 5.2, "with the host's atoms left on their sites": 4.79}, "the relaxed defect, in r²SCAN": {"nearest atoms' distances from it, Å (and those of their sites in the perfect crystal)": ["8 Mo at 2.79 (2.73)", "6 Mo at 3.24 (3.15)"], "largest move of a host atom, Å": 0.09, "swelling of the crystal at a fixed number of sites, Å³, from the stress": 9.2, "Bader charge, e": 0.42}, "search": {"starts": 1}}], "series": ["The resistivity of La in place of an atom in conductors for wiring", "The resistivity of foreign atoms on the Mo site of Mo"], "structures, in r²SCAN": {"crystal": {"primitive vectors, Å": [[-1.5755, 1.5755, 1.5755], [1.5755, -1.5755, 1.5755], [1.5755, 1.5755, -1.5755]], "atoms, Å": ["Mo 0 0 0"], "supercell, in primitive vectors": [[6, 0, 0], [0, 6, 0], [0, 0, 6]]}, "La on the Mo site": {"place in the crystal, Å": [0.0, 0.0, 0.0], "nearest atoms, from there": ["La 0 0 0", "Mo 1.612 1.612 -1.612", "Mo -1.612 -1.612 1.612", "Mo 1.612 -1.612 1.612", "Mo -1.612 1.612 -1.612", "Mo -1.612 1.612 1.612", "Mo 1.612 1.612 1.612", "Mo 1.612 -1.612 -1.612", "Mo -1.612 -1.612 -1.612", "Mo 3.237 0 0", "Mo -3.237 0 0", "Mo 0 3.237 0", "Mo 0 0 3.237", "Mo 0 -3.237 0", "Mo 0 0 -3.237", "Mo 0 -3.164 3.164", "Mo 0 3.164 -3.164", "Mo -3.164 0 3.164", "Mo 3.164 3.164 0", "Mo 3.164 0 3.164", "Mo -3.164 3.164 0", "Mo 0 3.164 3.164", "Mo 0 -3.164 -3.164", "Mo 3.164 0 -3.164", "Mo 3.164 -3.164 0", "Mo -3.164 0 -3.164", "Mo -3.164 -3.164 0"]}}, "run_times": ["r²SCAN relaxation of the perfect crystal in our DFT code (1 atoms): 5 s on 8 vCPUs (AMD EPYC).", "r²SCAN relaxations from several starts, without symmetry, in our DFT code (64 atoms): 878 s on 16 vCPUs (Intel Xeon).", "r²SCAN search for lower electronic states in our DFT code (64 atoms): 2,672 s on 16 vCPUs (Intel Xeon).", "PBEsol stresses of the perfect crystal, for its volume, in our DFT code (1 atoms): 10 s on 8 vCPUs (AMD EPYC).", "PBEsol search for lower electronic states in our DFT code (64 atoms): 151 s on 16 vCPUs (AMD EPYC).", "RPBE stresses of the perfect crystal, for its volume, in our DFT code (1 atoms): 6 s on 8 vCPUs (AMD EPYC).", "RPBE search for lower electronic states in our DFT code (64 atoms): 397 s on 16 vCPUs (AMD EPYC).", "r²SCAN relaxation in our DFT code (216 atoms): 166 s on 16 vCPUs (AMD EPYC 9R45).", "r²SCAN residual resistivity in our DFT code, in which at least one calculation stopped for want of memory: 344 s on 16 vCPUs (AMD EPYC 9R45).", "r²SCAN residual resistivity in our DFT code (216 atoms): 35 s on one H100.", "PBEsol residual resistivity in our DFT code (216 atoms): 294 s on 16 vCPUs (AMD EPYC 9R45).", "RPBE residual resistivity in our DFT code, in which at least one calculation stopped for want of memory: 270 s on 16 vCPUs (AMD EPYC 9R45).", "RPBE residual resistivity in our DFT code (216 atoms): 25 s on one H100.", "LAK stresses of the perfect crystal, for its volume, in our DFT code (1 atoms): 7 s on 8 vCPUs (AMD EPYC).", "LAK residual resistivity in our DFT code, in which at least one calculation stopped for want of memory: 177 s on 16 vCPUs (AMD EPYC).", "LAK residual resistivity in our DFT code (216 atoms): 38 s on one H100.", "r²SCAN residual resistivity in our DFT code, 2 runs (64 atoms): 36 s each on 16 vCPUs (AMD EPYC 9R45).", "r²SCAN single point on the perfect supercell in our DFT code, 2 runs (64 to 216 atoms): 11 to 58 s each on 16 vCPUs (AMD EPYC).", "PBEsol single point on the perfect supercell in our DFT code (216 atoms): 51 s on 16 vCPUs (AMD EPYC).", "RPBE single point on the perfect supercell in our DFT code (216 atoms): 58 s on 16 vCPUs (AMD EPYC).", "r²SCAN stresses of the perfect crystal, for its volume, in our DFT code (1 atoms): 6 s on 8 vCPUs (AMD EPYC)."]}